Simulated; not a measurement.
{"step": "Al(CH3CH(CH2)CH3)* → Al* + CH3CH(CH2)CH3*", "abbreviations": {"CH3CH(CH2)CH3": "isobutyl, C4H9"}, "face": "Al₃Ta(110)", "about": "Part of a network of reactions for the thermal atomic layer deposition of Al3Ta on itself. The slab was cut from the crystal at rev-vdW-DF2's lattice (a = 3.846, c = 8.550 Å), and is 8.1 Å thick, with its lowest 57% of atoms held and Al outermost. In rev-vdW-DF2 it had the lowest surface energy of 23 endings of 9 low-index faces that aren't polar, each in its smallest cell, at chemical potentials midway between those of the film's equilibria with its two neighbouring solids. In rev-vdW-DF2's tests of this slab with Cl, CO and an adatom, a finer k-mesh than the energies' moved an energy of adsorption by up to 0.01 eV (0.7%), a wider cell (where the site was the same) by 0.01 eV (0.6%), and more held layers by 0.04 eV (2.3%), where the percentages are of those energies' mean size.", "method": "Plane-wave PAW DFT in our DFT code. rev-vdW-DF2 made the structures and vibrations, from starts that learned potentials proposed, and r²SCAN+rVV10, optB88-vdW and RPBE are single points on those structures. optB88-vdW is close kin to rev-vdW-DF2, so their agreement shows little, and RPBE has no dispersion, so it binds large fragments too weakly. A star marks what is adsorbed. Each fragment is alone in its cell on a clean face, where a film that grows is crowded and rough. Energies are electronic, with no zero-point energy unless they say so. The slab is Al66Ta18, with its lowest 48 atoms held, in a cell of 1.40 nm² by 27.5 Å, with a dipole correction. Its k-mesh is 2×2 shifted for structures and 3×3 for energies, which are extrapolated from a Gaussian smearing of 0.2 eV. Each energy had a search for lower electronic states. rev-vdW-DF2's also tested for a magnet, and the other methods have spin only where it found one. Wavenumbers are with the slab held still, so by the reduced mass the stretch of a bond to one of its atoms is too low, by up to about half where that atom is much the lighter. Reactants and products are each at their lowest found, and apart, from runs that aren't among those timed here. Atoms count as bonded within 1.22 times the sum of their covalent radii plus 0.1 Å, and hollows of different stacking aren't told apart.", "search": "The learned potential PET-MAD began 18 scans and 40 guesses with the bonds half made, and refined the lowest, which it also tried at 24 other places. Another learned potential climbed from 32 copies of the lowest tops. DFT tried 4 of the lowest paths, and a lower one may exist. Moves between sites and conformers are taken to be faster than the step. One calculator jumped between all these structures, which is the likely cause of any warning on its trajectory's energy.", "known_errors": ["Against 15 barriers of small molecules on Ru, Rh, Ir and NiAl, derived from measurements (three are those of functionals that match molecular beams, one of them RPBE), the mean absolute error was 0.41 eV (46% of the mean size) in rev-vdW-DF2, 0.50 (55%) in r²SCAN+rVV10, 0.35 (39%) in optB88-vdW and 0.16 (18%) in RPBE. On average rev-vdW-DF2 put the 7 from the gas 0.56 eV (77%) too low, the 5 splittings on the surface 0.29 eV (31%) too low and the 3 recombinations 0.28 eV (22%) too high. In rev-vdW-DF2, 29 differences between them of over 0.2 eV (0.87 on average) were 58% off, and 86% had the right sign. So rev-vdW-DF2 missed our pass mark (0.2 eV and 25%, with differences under 50% off and 85% right in sign). RPBE met it. Trends between faces are barely tested. No measured case had a halogen, a precursor or a large ligand, or was on Mo or a silicide.", "In all 26 whole reactions that were checked against tabulated enthalpies (of metal halides, carbonyls and RuO₄), all four methods put the way from the gaseous precursor to the film too far uphill, by a mean 1.6 to 1.9 eV a molecule (47% to 57% of the mean size). Their spread doesn't show this error, and how it's shared among the steps is unknown.", "A random 162 steps were searched again on PET-MAD alone, about three times as hard and from another seed. In rev-vdW-DF2 its top was over 0.1 eV lower (about 14% of a typical barrier) in 24, and that much higher in 11. Only 10 of the lower ones were converged saddles that lead to the products, and those were at most 0.5 eV lower.", "As a test of the program alone, VASP made r²SCAN+rVV10 single points on the same structures for 1099 steps of smaller fragments without spin. Its barriers differed from our DFT code's by a mean 0.004 eV (0.6% of their mean size), and by at most 0.03."], "outcome": "The top is a saddle that was converged on DFT's forces, with a negative curvature along its mode. DFT relaxations from its two sides gave the structures before and after it. Those could stop at 0.05 eV/Å, so either may be a shelf and no true minimum.", "top_above_the_reactants_eV": {"rev-vdW-DF2": 0.61, "r²SCAN+rVV10": 0.7, "optB88-vdW": 0.63, "RPBE": 0.59, "range": "0.11 eV, 17% of their mean size (0.09 eV without RPBE)"}, "reaction_energy_eV": {"rev-vdW-DF2": -0.05, "r²SCAN+rVV10": 0.07, "optB88-vdW": -0.08, "RPBE": -0.05, "range": "0.15 eV, of values near zero (0.15 eV without RPBE)", "signs": "differ"}, "rates": {"about": "By transition-state theory, at kT/h over the highest in free energy of the top and the two sides, with no tunnelling, diffusion or count of equivalent paths. Where two fragments meet, a constant is per site, and is to be multiplied by both coverages. The adsorbate's atoms vibrate harmonically on a rigid slab, with imaginary modes and those under 50 cm⁻¹ raised to that, which understates the entropy of what is loosely bound.", "°C": [200, 300, 400], "forward": {"rev-vdW-DF2_zero_point_change_to_the_top_eV": -0.03, "rev-vdW-DF2_prefactor_over_the_top_at_300_°C_per_s": "3.4e+12", "log10_rate_constant_per_s": {"rev-vdW-DF2": [6.3, 7.4, 8.2], "r²SCAN+rVV10": [5.4, 6.6, 7.5], "optB88-vdW": [6.1, 7.3, 8.1], "RPBE": [6.5, 7.6, 8.4], "range": [1.1, 1.0, 0.9], "range_without_RPBE": [0.9, 0.8, 0.7]}}, "backward": {"rev-vdW-DF2_zero_point_change_to_the_top_eV": -0.02, "rev-vdW-DF2_prefactor_over_the_top_at_300_°C_per_s": "2.5e+12", "log10_rate_constant_per_s": {"rev-vdW-DF2": [5.5, 6.7, 7.6], "r²SCAN+rVV10": [5.9, 7.0, 7.8], "optB88-vdW": [5.1, 6.4, 7.3], "RPBE": [5.7, 6.9, 7.7], "range": [0.8, 0.6, 0.5], "range_without_RPBE": [0.8, 0.6, 0.5]}}}, "in_rev-vdW-DF2": {"apart": {"Al(CH3CH(CH2)CH3)*": "Al to 3 Al and 1 Ta", "Al*": "Al to 5 Al", "CH3CH(CH2)CH3*": "C to 1 Al"}, "along_the_path": {"before": {"eV_against_the_top_on_the_structures_mesh": -0.56, "parting_Al1–C2_Å": 2.0, "bonded": "Al to 5 Al"}, "top": {"eV_against_the_top_on_the_structures_mesh": 0.0, "parting_Al1–C2_Å": 2.15, "bonded": "Al to 4 Al; C to 1 Al"}, "after": {"eV_against_the_top_on_the_structures_mesh": -0.47, "parting_Al1–C2_Å": 3.5, "bonded": "Al to 5 Al; C to 1 Al"}}, "at_the_top": {"bonds_to_the_slab_Å": {"Al1–Al(s)": [2.61, 2.71, 2.79, 2.91], "C2–Al(s)": [2.45]}, "own_bonds_Å": {"Al1–C2": 2.15, "C2–C5": 1.54, "C5–C7": 1.53, "C5–C11": 1.53}, "bader_charge_e": -0.31, "bader_charges_e": {"Al1": 0.51, "C2": -0.77, "C5": 0.07, "C7": 0.03, "C11": 0.02}, "work_function_eV": {"clean": 4.01, "with_it": 3.88}, "largest_move_of_a_slab_atom_Å": 0.18, "wavenumbers_cm-1": "58i 47 49 69 103 114 171 229 235 258 308 361 389 495 529 789 893 923 939 971 1021 1135 1146 1180 1290 1301 1343 1348 1368 1423 1434 1446 1449 2806 2829 2891 2916 2928 2972 2989 2999 3002", "structure_Å": "Al1 0.00 0.00 1.45; C2 -1.28 1.40 2.47; H3 -2.09 0.66 2.65; H4 -1.85 2.32 2.20; C5 -0.51 1.73 3.76; H6 0.18 0.89 3.99; C7 -1.47 1.87 4.95; H8 -2.07 0.96 5.10; H9 -2.18 2.70 4.77; H10 -0.93 2.09 5.88; C11 0.34 2.99 3.59; H12 0.89 3.22 4.51; H13 1.07 2.87 2.78; H14 -0.30 3.85 3.33; Al(s) 0.42 -0.15 -1.23; Al(s) -0.95 -2.26 0.11; Al(s) 1.73 1.90 0.07; Al(s) -0.98 2.02 0.12"}}, "run_times": ["a search for a fragment's poses with the learned potential PET-MAD (98 atoms): 862 s on 16 vCPUs (Intel Xeon).", "a search for a step's saddles with the learned potential PET-MAD (98 atoms): 1,414 s on 16 vCPUs (AMD EPYC).", "rev-vdW-DF2 search for a saddle and its ends in our DFT code, with the learned potential PET-MAD choosing the steps, 2 runs (98 atoms): 751 to 2,349 s each on 16 vCPUs (Intel Xeon).", "rev-vdW-DF2 relaxation of a slab in our DFT code (84 atoms): 35 s on 16 vCPUs (AMD EPYC).", "rev-vdW-DF2 single point on a slab in our DFT code, with a search for lower electronic states, 3 runs (84 to 98 atoms): 17 to 621 s each on 16 vCPUs (AMD EPYC, Intel Xeon).", "r²SCAN+rVV10 single point on a slab in our DFT code, with a search for lower electronic states, 2 runs (84 to 98 atoms): 101 to 148 s each on 16 vCPUs (AMD EPYC).", "optB88-vdW single point on a slab in our DFT code, with a search for lower electronic states, 2 runs (84 to 98 atoms): 38 to 62 s each on 16 vCPUs (AMD EPYC).", "RPBE single point on a slab in our DFT code, with a search for lower electronic states, 2 runs (84 to 98 atoms): 43 to 108 s each on 16 vCPUs (AMD EPYC, Intel Xeon).", "searches for saddles and their ends with a learned potential, and not DFT (98 atoms): 50 s on one shared H100.", "rev-vdW-DF2 force constants of an adsorbate by finite differences in our DFT code, 3 runs (98 atoms): 395 to 772 s each on 16 vCPUs (AMD EPYC, Intel Xeon)."]}